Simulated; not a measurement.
{"formula": "Mg4PdBi", "space_group": "C2/c", "property": "orbital make-up of the electronic states", "method": {"name": "r²SCAN, with Löwdin's projections of the states", "program": "our DFT code", "known_error": "In our tests on 61 crystals, our DFT code and VASP agreed within 0.05 eV on a centre and 1 point on a share nine times in ten, but another choice of orbitals often changes a share by 10 to 60% of itself, and typically moves a centre by 0.1 eV, or by 0.3 for an early metal's d and 0.7 for a metal's p."}, "notes": ["Our DFT code projects the states on free atoms' orbitals, made orthogonal by Löwdin's method, and our own script averages over energy, so counts and shares are approximate.", "A shell's centre is the mean energy of the middle 80% of its filled states, over all its element's atoms, and its marks are the means around their 10% and 90% points. Its count includes its share of the bonds, so a formally empty shell has one too.", "Energies are from the Fermi level, and states are counted down to −12 eV, or −17 for Bi 6s and Bi 6p. A shell may have gaps between its marks, so its centre is a mean and needn't be a level. Weight in a distant band can pull a mark far out, and the centre too.", "Densities of states are of both spins, and are converged to about 5%, except beside narrow peaks and in dips. Those at the Fermi level are averaged over about 0.1 eV, so beside a steep edge they take in its tail.", "These states are calculated without spin–orbit coupling, which would split Bi 6p."], "caution": "Some of these results are doubtful; see the notes after them.", "values": {"filled_shells": {"Pd 4d": {"electrons_per_atom": 9.7, "centre_eV": -3.52, "lower_mark_eV": -4.5, "upper_mark_eV": -2.3}, "Bi 6s": {"electrons_per_atom": 1.9, "centre_eV": -11.45, "lower_mark_eV": -11.8, "upper_mark_eV": -7.7}, "Bi 6p": {"electrons_per_atom": 4.7, "centre_eV": -3.04, "lower_mark_eV": -5.1, "upper_mark_eV": -1.1}}, "states_at_the_fermi_level_per_eV_per_atom": 0.32, "mean_states_per_eV_per_atom_in_ranges_from_the_fermi_level": {"−1.5 to 0 eV": 0.34, "−0.3 to 0 eV": 0.33, "0 to 0.3 eV": 0.3, "0 to 1.5 eV": 0.35}, "shares_at_the_fermi_level_percent": {"Bi 6p": 15, "Pd 4d": 4, "Bi 6s": 1, "the rest": 79}, "states_at_the_fermi_level_per_eV_per_atom_of_its_element": {"Pd 4d": 0.082, "Bi 6s": 0.019, "Bi 6p": 0.3}}, "structure": {"cell": {"a": 8.089, "b": 12.712, "c": 5.605, "beta": 107.38}, "sites": [["Mg", "8f", 0.1046, 0.1666, 0.0477], ["Mg", "8f", 0.2227, 0.4251, 0.376], ["Pd", "4e", 0, 0.0022, 0.25], ["Bi", "4e", 0, 0.6344, 0.25]], "relaxed_in": "r²SCAN", "starting_structure": "a calculated one from the Alexandria database"}, "ground_state": {"method": "r²SCAN", "program": "our DFT code", "energy_above_hull_meV_per_atom": 68, "magnetic_order": "none"}, "notes_on_the_results": {"notes": ["Within 1.5 eV of the Fermi level the density of states, per eV and atom and averaged over about 0.1 eV, is highest (0.46) at +1.10 eV. Within 1.5 eV of the Fermi level it is lowest (0.20) at the lower end of that range.", "The rest of the states lies in shells that aren't named, such as most elements' outer s, or in no orbital, as between the atoms. At the Fermi level it is so large that the named shells are a poor description. Most metals' empty p shells aren't projected on, so their neighbours' counts and shares take in part of that weight."]}, "run_times": {"this_property": ["Our DFT code, r²SCAN single point with density of states (12 atoms, 252 k-points, 1,200-point k-mesh for the density of states): 48 s on 16 vCPUs (AMD EPYC)."]}}